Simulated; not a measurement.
{"formula": "C14H14N4O6", "space_group": "P-1", "property": "orbital make-up of the electronic states", "method": {"name": "r²SCAN+rVV10, with Löwdin's projections of the states", "program": "our DFT code", "known_error": "In our tests on 61 crystals, our DFT code and VASP agreed within 0.05 eV on a centre and 1 point on a share nine times in ten, but another choice of orbitals often changes a share by 10 to 60% of itself, and typically moves a centre by 0.1 eV, or by 0.3 for an early metal's d and 0.7 for a metal's p."}, "notes": ["Our DFT code projects the states on free atoms' orbitals, made orthogonal by Löwdin's method, and our own script averages over energy, so counts and shares are approximate.", "A shell's centre is the mean energy of the middle 80% of its filled states, over all its element's atoms, and its marks are the means around their 10% and 90% points. Its count includes its share of the bonds, so a formally empty shell has one too.", "Energies are from the valence-band top, and states are counted down to −12 eV. A shell may have gaps between its marks, so its centre is a mean and needn't be a level. Weight in a distant band can pull a mark far out, and the centre too.", "The shares of the highest filled and the lowest empty state are means over any states that are degenerate with them. Those within 0.3 eV can differ, since a flatter band nearby can outweigh that state.", "The rest of the states lies in shells that aren't named, such as most elements' outer s, or in no orbital, as between the atoms.", "The remaining notes are on the crystal's structure and ground state.", "In a crystal of molecules, the gap in r²SCAN+rVV10 was typically 35 to 45% narrower than by G₀W₀ in our tests."], "caution": "Some of these results are doubtful; see the notes after them.", "structure": {"cell": {"a": 3.599, "b": 7.382, "c": 12.347, "alpha": 97.88, "beta": 88.76, "gamma": 93.96}, "sites": [["C", "2i", 0.0182, 0.3283, 0.2745], ["C", "2i", 0.0136, 0.3281, 0.7858], ["C", "2i", 0.1232, 0.5296, 0.1441], ["C", "2i", 0.1221, 0.5346, 0.6518], ["C", "2i", 0.1405, 0.3603, 0.6824], ["C", "2i", 0.2852, 0.2094, 0.6019], ["C", "2i", 0.4587, 0.0576, 0.9536], ["H", "2i", 0.0428, 0.1901, 0.2917], ["H", "2i", 0.0137, 0.1956, 0.8134], ["H", "2i", 0.2388, 0.2619, 0.1154], ["H", "2i", 0.2324, 0.5459, 0.0637], ["H", "2i", 0.2175, 0.5638, 0.5719], ["H", "2i", 0.4154, 0.0583, 0.7249], ["H", "2i", 0.5011, 0.0402, 0.4108], ["O", "2i", 0.2955, 0.2259, 0.5032], ["O", "2i", 0.3459, 0.2141, 0.9834], ["O", "2i", 0.4892, 0.0151, 0.1431], ["N", "2i", 0.1337, 0.3636, 0.1753], ["N", "2i", 0.3935, 0.0636, 0.6425]], "relaxed_in": "r²SCAN+rVV10", "starting_structure": "a measured one, of the deuterated compound, from the Crystallography Open Database"}, "values": {"filled_shells": {"C 2p": {"electrons_per_atom": 2.4, "centre_eV": -5.65, "lower_mark_eV": -9.5, "upper_mark_eV": -2.2}, "H 1s": {"electrons_per_atom": 0.6, "centre_eV": -7.03, "lower_mark_eV": -10.2, "upper_mark_eV": -4.3}, "O 2p": {"electrons_per_atom": 4.7, "centre_eV": -3.02, "lower_mark_eV": -6.7, "upper_mark_eV": -0.5}, "N 2p": {"electrons_per_atom": 3.7, "centre_eV": -6.17, "lower_mark_eV": -10.2, "upper_mark_eV": -1.5}}, "shares_within_0.3_eV_of_the_valence_band_top_percent": {"O 2p": 85, "C 2p": 7, "N 2p": 2, "H 1s": 1, "the rest": 5}, "shares_within_0.3_eV_of_the_conduction_band_bottom_percent": {"C 2p": 64, "N 2p": 25, "O 2p": 7, "the rest": 4}, "shares_of_the_highest_filled_state_percent": {"O 2p": 75, "C 2p": 12, "N 2p": 3, "H 1s": 1, "the rest": 10}, "shares_of_the_lowest_empty_state_percent": {"C 2p": 62, "N 2p": 25, "O 2p": 8, "H 1s": 1, "the rest": 4}}, "ground_state": {"method": "r²SCAN+rVV10", "program": "our DFT code", "energy_above_hull_meV_per_atom": 181, "magnetic_order": "none"}, "notes_on_the_results": {"notes": ["What a shell has below the lowest energy that is counted, as in the 2s bands of N, O and F, is left out, so its count can be short. That limit may run through a band here, so the marks and centres of H 1s and N 2p may depend on it."]}, "run_times": {"this_property": ["Our DFT code, r²SCAN+rVV10 single point with density of states (38 atoms, 84 k-points, 640-point k-mesh for the density of states): 1.8 min on 16 vCPUs (Intel Xeon)."]}}